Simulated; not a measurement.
{"material": "amorphous Si₀.₆Y₀.₄O₁.₈ on monolayer MoSe₂", "family": "amorphous insulators on monolayer channels", "design": {"channel": "MoSe2", "host": "Si", "guest": "Y", "share": 0.4, "nitrogen": 0}, "what": "one periodic stack of amorphous Si₀.₆Y₀.₄O₁.₈ and monolayer MoSe₂, with two interfaces", "formula": "Mo12Y18H8O85Se24Si27", "method": "A stack is periodic, with one perfect trigonal prismatic sheet of 12 formula units between the two faces of a film of the insulator. The film was melted and quenched alone by the learned potential PET-MAD, with every mass set to 25 u, and four hydrogens on each face, which extra anions balance (two H₂O in an oxide). Restraints kept it within 21 Å, the anions apart, and each hydrogen on an anion near its face. That potential, with D3's dispersion, laid the sheet on the film and set the stack's height. Then r²SCAN+rVV10 relaxed its atoms for up to about eight steps at Γ, and r²SCAN at one other k-point lined up the sheet and the film's middle by the potentials at their atoms. The insulator's edges are medians over 6 cells of the glass alone, which PET-MAD quenched and r²SCAN relaxed. They are from PBE0 with 1/ε∞ of exact exchange, in one snapshot of PET-MAD's zero-point and 300 K vibrations. The sheet is cut from the 2H crystal, as r²SCAN+rVV10 relaxes that. Its edges are the free sheet's in HSE06, each moved as spin–orbit coupling moves r²SCAN's. The code is our DFT code, but for the crystal, the spin–orbit shifts and the glass's ε∞, which are VASP's.", "check_against_measurements": {"summary": "This method failed its check, against 20 barriers for holes by photoemission on MoS₂ and WS₂ of one or more layers. A change of insulator was 1.31 eV off (root mean square), where 0.5 was allowed and predicting no change gives 1.28. The values were 1.0 eV off, and the worst, one each of TiO₂ and ZnO, 2.5 eV. Three changes of channel on silica were 0.95 eV off, against 0.57. Six conduction edges by internal photoemission were from 0.4 eV too low to 1.4 eV too high. These figures are from before hydrogen was tethered to the anions in the melt. The channel's gap, which the barrier for electrons subtracts, is unchecked, as are the density, the permittivity and the bonds.", "properties": {}}, "caveats": ["The barriers rest on the dipoles of the film's faces, which the potential and the assumed amount of hydrogen set, and the standard errors leave that out. The potential feels no long-range field, and nothing keeps a film unpolarised. So a stack's barriers are for the film's middle, between faces whose own can differ by 2 eV. An insulator that is grown on a sheet may meet it quite differently, and its screening of the sheet's gap isn't included.", "A stack has a gap if r²SCAN gives it over 0.3 eV at its one k-point. The others are averaged in, and the mean is unsound if they are the majority.", "By our own rule, a cell is partly crystallised if its cations' strongest Bragg peak is over half a perfect crystal's. Glassy ones have 0.15 to 0.4 of it, and some lie between.", "The hybrid's gaps of these glasses can miss those of real films by about 2 eV either way. Silica's is 9.9 eV against a measured 8.9 (Afanas'ev and Stesmans, 2000).", "The quick quench leaves defects in some films, such as molecules of water, or silicon with under four anions."], "this_stack": {"electron_barrier_ev": 1.922, "hole_barrier_ev": 3.887, "r2scan_gap_at_one_k_point_ev": 1.999}, "mean_of_all_stacks": {"electron_barrier_ev": 2.46, "hole_barrier_ev": 3.351, "percent_with_a_gap": 100.0}, "partly_crystallised": false, "strongest_bragg_peak_of_the_cations": 0.19, "closest_pair_across_without_hydrogen": {"atoms": "Se–O", "angstrom": 2.96}, "hydrogens_on_no_anion": 0, "quench_ps": 13.8, "structure_from_learned_potential": {"lattice_angstrom": [[11.46, 0.0, 0.0], [-5.73, 9.924, 0.0], [0.0, 0.0, 27.777]], "sites_fractional": [["Mo", 0.1574, 0.6465, 0.0599], ["Se", 0.8238, 0.3119, 0.002], ["Se", 0.8224, 0.3122, 0.1204], ["Mo", 0.323, 0.9791, 0.0605], ["Se", 0.9897, 0.6455, 0.0007], ["Se", 0.9903, 0.6463, 0.1194], ["Mo", 0.157, 0.1471, 0.0606], ["Se", 0.8237, 0.8134, 0.0002], ["Se", 0.8228, 0.8129, 0.1191], ["Mo", 0.3236, 0.4801, 0.0602], ["Se", 0.9913, 0.1482, 0.001], ["Se", 0.9889, 0.1456, 0.1201], ["Mo", 0.4882, 0.8119, 0.0591], ["Se", 0.1569, 0.4793, 0.0006], ["Se", 0.1576, 0.4809, 0.12], ["Mo", 0.4902, 0.3137, 0.0607], ["Se", 0.1571, 0.9805, 0.001], ["Se", 0.1559, 0.9795, 0.1198], ["Mo", 0.6565, 0.6462, 0.0598], ["Se", 0.3236, 0.3134, 0.0008], ["Se", 0.3235, 0.314, 0.1202], ["Mo", 0.8233, 0.9797, 0.0598], ["Se", 0.4897, 0.6457, 0.0001], ["Se", 0.4906, 0.6472, 0.1194], ["Mo", 0.6555, 0.1454, 0.0606], ["Se", 0.322, 0.8134, 0.9999], ["Se", 0.3235, 0.8126, 0.1196], ["Mo", 0.8228, 0.4792, 0.0607], ["Se", 0.4891, 0.1466, 0.0014], ["Se", 0.4897, 0.1463, 0.1202], ["Mo", 0.9899, 0.8129, 0.06], ["Se", 0.6565, 0.4788, 0.0008], ["Se", 0.6567, 0.4808, 0.1203], ["Mo", 0.9909, 0.3136, 0.061], ["Se", 0.6563, 0.9798, 0.0004], ["Se", 0.6541, 0.9762, 0.1181], ["O", 0.592, 0.8489, 0.4727], ["Si", 0.3984, 0.1904, 0.5908], ["Si", 0.4321, 0.094, 0.4934], ["O", 0.4546, 0.4092, 0.6613], ["O", 0.6254, 0.122, 0.8959], ["O", 0.0269, 0.2932, 0.6493], ["O", 0.3103, 0.9156, 0.3092], ["O", 0.9015, 0.6139, 0.6167], ["Si", 0.8523, 0.4981, 0.6576], ["O", 0.3543, 0.2881, 0.4007], ["Si", 0.5429, 0.916, 0.5121], ["O", 0.9542, 0.5582, 0.7021], ["O", 0.6361, 0.5692, 0.5893], ["Si", 0.2318, 0.4812, 0.7636], ["O", 0.8288, 0.9519, 0.3875], ["O", 0.2969, 0.5564, 0.3524], ["O", 0.382, 0.2363, 0.7666], ["O", 0.4591, 0.8109, 0.5548], ["O", 0.776, 0.1006, 0.6244], ["Si", 0.5312, 0.7588, 0.4248], ["O", 0.7333, 0.6871, 0.2911], ["Y", 0.3457, 0.8898, 0.5989], ["Y", 0.5599, 0.4583, 0.4227], ["Si", 0.4066, 0.0758, 0.3232], ["O", 0.3136, 0.0999, 0.465], ["Si", 0.7007, 0.2605, 0.4446], ["O", 0.5796, 0.4698, 0.3435], ["Y", 0.98, 0.6339, 0.5425], ["O", 0.6687, 0.0443, 0.5375], ["O", 0.4273, 0.1252, 0.6384], ["Y", 0.1553, 0.034, 0.6619], ["O", 0.3782, 0.5337, 0.8893], ["O", 0.0626, 0.2967, 0.4708], ["Si", 0.7988, 0.075, 0.5694], ["Si", 0.6177, 0.468, 0.5418], ["O", 0.3791, 0.074, 0.5505], ["O", 0.6967, 0.4716, 0.6705], ["Si", 0.2277, 0.2233, 0.7581], ["O", 0.0797, 0.5274, 0.5021], ["O", 0.8069, 0.8849, 0.2322], ["O", 0.5683, 0.1313, 0.3155], ["O", 0.5213, 0.8322, 0.3775], ["O", 0.6931, 0.4489, 0.2661], ["O", 0.1481, 0.0249, 0.3868], ["Y", 0.5102, 0.972, 0.8412], ["O", 0.8565, 0.8733, 0.4732], ["O", 0.3952, 0.8473, 0.6771], ["Si", 0.3157, 0.6131, 0.8583], ["O", 0.8268, 0.9451, 0.562], ["O", 0.6291, 0.0144, 0.7778], ["O", 0.9867, 0.8852, 0.2995], ["O", 0.1986, 0.598, 0.272], ["O", 0.8533, 0.2814, 0.339], ["O", 0.5328, 0.4822, 0.4992], ["O", 0.2961, 0.5074, 0.7104], ["Si", 0.734, 0.168, 0.7609], ["O", 0.0969, 0.4778, 0.4111], ["Si", 0.0165, 0.4085, 0.4623], ["O", 0.3989, 0.0821, 0.3829], ["O", 0.5892, 0.888, 0.2798], ["O", 0.9706, 0.8328, 0.5484], ["Y", 0.4482, 0.6857, 0.6772], ["Si", 0.6201, 0.5276, 0.2864], ["O", 0.37, 0.6432, 0.4414], ["O", 0.2083, 0.2178, 0.7012], ["O", 0.8571, 0.3485, 0.4632], ["O", 0.6808, 0.3641, 0.4098], ["O", 0.1897, 0.7141, 0.5682], ["O", 0.8282, 0.3499, 0.6444], ["O", 0.6397, 0.6766, 0.6667], ["O", 0.7446, 0.0723, 0.2139], ["Si", 0.5992, 0.528, 0.6463], ["O", 0.5266, 0.3249, 0.5716], ["Y", 0.2797, 0.595, 0.543], ["Y", 0.0091, 0.0642, 0.3392], ["O", 0.2006, 0.3325, 0.7832], ["O", 0.5803, 0.2246, 0.4858], ["Si", 0.0454, 0.5981, 0.7502], ["O", 0.0598, 0.0937, 0.5179], ["Si", 0.3022, 0.0679, 0.7817], ["Si", 0.2711, 0.8572, 0.7016], ["Y", 0.6961, 0.0507, 0.3539], ["Si", 0.8711, 0.234, 0.6595], ["O", 0.1577, 0.0691, 0.7813], ["Y", 0.2346, 0.3642, 0.6373], ["Y", 0.7162, 0.3565, 0.3294], ["O", 0.3451, 0.5823, 0.6157], ["O", 0.128, 0.2759, 0.3209], ["Y", 0.3463, 0.354, 0.3199], ["Y", 0.834, 0.7826, 0.6153], ["O", 0.3536, 0.0193, 0.8243], ["Si", 0.2511, 0.6075, 0.3994], ["O", 0.8405, 0.0532, 0.2987], ["Y", 0.9548, 0.4357, 0.8394], ["O", 0.6446, 0.2351, 0.7426], ["Y", 0.5169, 0.2632, 0.7012], ["O", 0.4399, 0.9576, 0.4874], ["O", 0.9275, 0.207, 0.5491], ["O", 0.4765, 0.4966, 0.2659], ["O", 0.8341, 0.2526, 0.804], ["O", 0.7673, 0.5065, 0.5267], ["Si", 0.9366, 0.9388, 0.5217], ["Si", 0.07, 0.2417, 0.5241], ["O", 0.1919, 0.3627, 0.5534], ["O", 0.6775, 0.1242, 0.4224], ["Si", 0.8138, 0.8236, 0.4171], ["Y", 0.0784, 0.797, 0.3552], ["Si", 0.7384, 0.9677, 0.2557], ["Y", 0.06, 0.423, 0.325], ["O", 0.2244, 0.7261, 0.3822], ["O", 0.0899, 0.4829, 0.7616], ["O", 0.9664, 0.5973, 0.7966], ["O", 0.9563, 0.5755, 0.3239], ["O", 0.8244, 0.1781, 0.713], ["O", 0.2579, 0.1856, 0.6021], ["O", 0.339, 0.5957, 0.799], ["O", 0.4028, 0.7725, 0.8675], ["Y", 0.3824, 0.7673, 0.3108], ["Si", 0.8623, 0.7987, 0.2621], ["O", 0.7795, 0.3689, 0.8914], ["Si", 0.2985, 0.1263, 0.4075], ["O", 0.6411, 0.7034, 0.4182], ["O", 0.1562, 0.532, 0.8672], ["O", 0.1871, 0.7381, 0.7391], ["O", 0.1889, 0.8615, 0.6549], ["O", 0.915, 0.7253, 0.2241], ["O", 0.3547, 0.1742, 0.3029], ["O", 0.9535, 0.9325, 0.6589], ["O", 0.8986, 0.7562, 0.3985], ["O", 0.3127, 0.0037, 0.7287], ["H", 0.9289, 0.5852, 0.2918], ["H", 0.1641, 0.6158, 0.243], ["H", 0.6806, 0.1019, 0.2191], ["H", 0.998, 0.7861, 0.2081], ["H", 0.711, 0.2615, 0.8929], ["H", 0.594, 0.1068, 0.9287], ["H", 0.7663, 0.4078, 0.9201], ["H", 0.4736, 0.5856, 0.8944]]}, "structure_after_r2scan": {"lattice_angstrom": [[11.46, 0.0, 0.0], [-5.73, 9.924, 0.0], [0.0, 0.0, 27.777]], "sites_fractional": [["Mo", 0.1062, 0.5688, 0.0644], ["Se", 0.7734, 0.2351, 0.0056], ["Se", 0.7731, 0.2384, 0.1237], ["Mo", 0.2727, 0.9017, 0.0647], ["Se", 0.9402, 0.5703, 0.0046], ["Se", 0.9392, 0.5687, 0.1242], ["Mo", 0.1063, 0.0695, 0.0647], ["Se", 0.7726, 0.736, 0.0046], ["Se", 0.7717, 0.7351, 0.1242], ["Mo", 0.2731, 0.4027, 0.0645], ["Se", 0.9399, 0.0695, 0.0049], ["Se", 0.9396, 0.0691, 0.1246], ["Mo", 0.4389, 0.7347, 0.0641], ["Se", 0.1061, 0.4021, 0.0046], ["Se", 0.1067, 0.4029, 0.1246], ["Mo", 0.4396, 0.2361, 0.0647], ["Se", 0.1064, 0.9027, 0.005], ["Se", 0.1062, 0.9024, 0.1244], ["Mo", 0.6057, 0.5689, 0.0643], ["Se", 0.2728, 0.2358, 0.0048], ["Se", 0.2732, 0.2364, 0.1246], ["Mo", 0.7728, 0.9025, 0.0646], ["Se", 0.439, 0.5686, 0.0044], ["Se", 0.4396, 0.5691, 0.1245], ["Mo", 0.606, 0.0684, 0.0649], ["Se", 0.2725, 0.7355, 0.0044], ["Se", 0.2727, 0.7348, 0.1244], ["Mo", 0.7725, 0.4034, 0.0641], ["Se", 0.4391, 0.0686, 0.0052], ["Se", 0.4395, 0.0691, 0.1247], ["Mo", 0.939, 0.7358, 0.0646], ["Se", 0.6052, 0.4022, 0.0043], ["Se", 0.6062, 0.403, 0.1245], ["Mo", 0.9403, 0.236, 0.0649], ["Se", 0.6061, 0.9023, 0.0046], ["Se", 0.6045, 0.8999, 0.124], ["O", 0.6074, 0.8717, 0.4711], ["Si", 0.4131, 0.2108, 0.5892], ["Si", 0.446, 0.1146, 0.4916], ["O", 0.4658, 0.4332, 0.6601], ["O", 0.6275, 0.1418, 0.8964], ["O", 0.0394, 0.3057, 0.6482], ["O", 0.3255, 0.9371, 0.3089], ["O", 0.9158, 0.6388, 0.6177], ["Si", 0.8633, 0.5204, 0.658], ["O", 0.3686, 0.3094, 0.3998], ["Si", 0.5566, 0.9381, 0.5101], ["O", 0.9525, 0.58, 0.7057], ["O", 0.6495, 0.5913, 0.5879], ["Si", 0.2351, 0.4951, 0.7597], ["O", 0.8437, 0.9743, 0.3862], ["O", 0.3114, 0.5765, 0.3511], ["O", 0.3904, 0.252, 0.7692], ["O", 0.4729, 0.8333, 0.5529], ["O", 0.7868, 0.125, 0.6229], ["Si", 0.5465, 0.7811, 0.4233], ["O", 0.7503, 0.7093, 0.2935], ["Y", 0.3629, 0.9109, 0.5994], ["Y", 0.5742, 0.4779, 0.4219], ["Si", 0.4215, 0.0974, 0.3225], ["O", 0.3262, 0.1204, 0.464], ["Si", 0.7154, 0.281, 0.4429], ["O", 0.5922, 0.491, 0.3435], ["Y", 0.9948, 0.6569, 0.5433], ["O", 0.6806, 0.0672, 0.536], ["O", 0.4391, 0.1449, 0.6374], ["Y", 0.1687, 0.0531, 0.6595], ["O", 0.4096, 0.555, 0.8777], ["O", 0.0765, 0.3193, 0.4696], ["Si", 0.8114, 0.0994, 0.568], ["Si", 0.6334, 0.4891, 0.5412], ["O", 0.396, 0.0948, 0.5492], ["O", 0.7048, 0.488, 0.668], ["Si", 0.2373, 0.2392, 0.7576], ["O", 0.0939, 0.5501, 0.5016], ["O", 0.8207, 0.8976, 0.231], ["O", 0.583, 0.1524, 0.3147], ["O", 0.5363, 0.8543, 0.3761], ["O", 0.7022, 0.4699, 0.2656], ["O", 0.1625, 0.0464, 0.3852], ["Y", 0.5226, 0.9936, 0.8404], ["O", 0.8704, 0.8964, 0.4721], ["O", 0.4049, 0.8625, 0.678], ["Si", 0.3372, 0.6312, 0.8515], ["O", 0.8392, 0.9692, 0.5609], ["O", 0.6365, 0.0433, 0.7757], ["O", 0.0028, 0.9066, 0.2988], ["O", 0.2116, 0.6199, 0.2707], ["O", 0.8684, 0.3021, 0.3366], ["O", 0.5495, 0.5026, 0.4981], ["O", 0.2948, 0.5163, 0.7058], ["Si", 0.7437, 0.1957, 0.7588], ["O", 0.1112, 0.5002, 0.4103], ["Si", 0.0309, 0.4317, 0.4615], ["O", 0.4141, 0.1046, 0.3822], ["O", 0.6031, 0.9051, 0.2787], ["O", 0.9823, 0.8553, 0.5481], ["Y", 0.4574, 0.6997, 0.6792], ["Si", 0.6336, 0.5516, 0.2869], ["O", 0.3859, 0.6642, 0.4397], ["O", 0.233, 0.2376, 0.6999], ["O", 0.8713, 0.3705, 0.462], ["O", 0.6961, 0.3848, 0.4079], ["O", 0.2049, 0.7367, 0.5687], ["O", 0.8531, 0.3791, 0.6432], ["O", 0.6515, 0.6973, 0.6655], ["O", 0.752, 0.0762, 0.2097], ["Si", 0.6114, 0.549, 0.6447], ["O", 0.5421, 0.3464, 0.5712], ["Y", 0.2935, 0.6176, 0.543], ["Y", 0.0234, 0.0856, 0.3376], ["O", 0.2045, 0.3473, 0.7804], ["O", 0.5943, 0.2454, 0.484], ["Si", 0.0514, 0.6157, 0.7516], ["O", 0.0725, 0.1161, 0.5174], ["Si", 0.3083, 0.0824, 0.7821], ["Si", 0.2804, 0.8742, 0.7016], ["Y", 0.7117, 0.0722, 0.3515], ["Si", 0.8853, 0.2563, 0.6586], ["O", 0.1639, 0.0843, 0.7798], ["Y", 0.2477, 0.3839, 0.6353], ["Y", 0.731, 0.378, 0.3277], ["O", 0.3603, 0.6048, 0.615], ["O", 0.1415, 0.2978, 0.3204], ["Y", 0.3592, 0.3755, 0.3189], ["Y", 0.8443, 0.805, 0.6147], ["O", 0.3577, 0.0309, 0.8244], ["Si", 0.2657, 0.6279, 0.3979], ["O", 0.8547, 0.0712, 0.2958], ["Y", 0.971, 0.4536, 0.8421], ["O", 0.6574, 0.2637, 0.7379], ["Y", 0.5181, 0.283, 0.7009], ["O", 0.4533, 0.9781, 0.4846], ["O", 0.9404, 0.231, 0.5476], ["O", 0.4909, 0.5249, 0.2672], ["O", 0.8403, 0.2804, 0.8027], ["O", 0.7834, 0.527, 0.5271], ["Si", 0.9486, 0.9612, 0.5209], ["Si", 0.083, 0.2642, 0.523], ["O", 0.205, 0.3851, 0.5523], ["O", 0.6937, 0.1454, 0.4205], ["Si", 0.8287, 0.8459, 0.4159], ["Y", 0.0936, 0.8185, 0.3535], ["Si", 0.7511, 0.9806, 0.2536], ["Y", 0.0742, 0.4446, 0.3227], ["O", 0.2391, 0.7465, 0.381], ["O", 0.0945, 0.4983, 0.7589], ["O", 0.9825, 0.6168, 0.8005], ["O", 0.9688, 0.596, 0.3225], ["O", 0.8373, 0.2025, 0.7123], ["O", 0.2724, 0.2061, 0.6002], ["O", 0.3509, 0.6155, 0.7911], ["O", 0.4197, 0.79, 0.8616], ["Y", 0.3966, 0.7871, 0.3087], ["Si", 0.8776, 0.8153, 0.2621], ["O", 0.8107, 0.3801, 0.8998], ["Si", 0.3121, 0.1476, 0.4063], ["O", 0.6567, 0.726, 0.417], ["O", 0.1786, 0.5445, 0.862], ["O", 0.1924, 0.7548, 0.7384], ["O", 0.2025, 0.8812, 0.654], ["O", 0.9282, 0.7351, 0.2269], ["O", 0.3695, 0.1959, 0.3024], ["O", 0.9668, 0.9543, 0.6579], ["O", 0.9148, 0.7793, 0.3977], ["O", 0.3211, 0.0214, 0.7283], ["H", 0.9463, 0.6094, 0.29], ["H", 0.1813, 0.6366, 0.2405], ["H", 0.6912, 0.1101, 0.2148], ["H", 0.9982, 0.789, 0.204], ["H", 0.7301, 0.2767, 0.8977], ["H", 0.5866, 0.1246, 0.9278], ["H", 0.7886, 0.4233, 0.9252], ["H", 0.5022, 0.6124, 0.8863]]}, "definitions": "The barrier for holes is the channel's valence edge less the insulator's, and that for electrons is the insulator's conduction edge less the channel's. By our own rule, the glass's valence edge passes over one filled level for every 20 anions, which in oxides usually puts it 0.2 to 0.7 eV under the highest, and with nitrogen can put it further. Its conduction edge passes over up to as many empty levels that are spread over fewer than ten atoms.", "run_times": ["r²SCAN and HSE06 on the channel in our DFT code, 2 runs (3 to 12 atoms): 10 to 58 s each on 16 vCPUs (AMD EPYC).", "melt, quench and vibrations of the glass with PET-MAD, 6 runs (112 atoms): 1,840 to 2,457 s each on 4 vCPUs (AMD EPYC).", "r²SCAN relaxation of the glass in our DFT code, 6 runs (112 atoms): 93 to 392 s each on 16 vCPUs (AMD EPYC, Intel Xeon).", "levels of the glass in our DFT code, once with HSE06 and twice with dielectric-dependent PBE0, 6 runs (112 atoms): 180 to 493 s each on 16 vCPUs (AMD EPYC, Intel Xeon).", "melt and quench of the film with PET-MAD, 16 runs (138 atoms): 1,823 to 3,095 s each on 4 vCPUs (AMD EPYC).", "relaxation of the sheet on the film with PET-MAD and D3, 16 runs (174 atoms): 323 to 817 s each on 4 vCPUs (AMD EPYC, Intel Xeon).", "r²SCAN+rVV10 relaxation of the stack in our DFT code, 16 runs (174 atoms): 88 to 236 s each on 16 vCPUs (AMD EPYC, Intel Xeon)."]}